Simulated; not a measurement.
{"fragment": "Mo(NH)I", "formula": "MoHNI", "face": "β-Mo₂N(001)", "about": "Part of a network of reactions for the thermal atomic layer deposition of Mo2N on itself. The slab was cut from the crystal at rev-vdW-DF2's lattice (a = 4.244, c = 7.987 Å), and is 10.3 Å thick, with its lowest 67% of atoms held and Mo and N outermost. In rev-vdW-DF2 it had the lowest surface energy of 12 endings with the film's own formula, of 8 low-index faces that aren't polar, each in its smallest cell. In rev-vdW-DF2's tests of this slab with Cl, CO and an adatom, a finer k-mesh than the energies' moved an energy of adsorption by up to 0.03 eV (1.3%), a wider cell (where the site was the same) by 0.01 eV (0.4%), and more held layers by 0.01 eV (0.6%), where the percentages are of those energies' mean size. In rev-vdW-DF2 3.5% of the bulk crystal's phonon modes are imaginary, down to 125i cm⁻¹, so it may distort, though this slab didn't. By that functional's static energies this ending would take up more N wherever the film is stable, so a lone fragment here binds to a face that would probably be partly covered. Vibrations are taken on a rigid slab, so by the reduced mass the stretch of a bond to one of its N, other than H's, can be a quarter or more too low. The film is taken to be this form of the crystal, though it may grow in another, or be amorphous.", "method": "Plane-wave PAW DFT. rev-vdW-DF2 made the structures and vibrations, from starts that learned potentials proposed, and r²SCAN+rVV10, optB88-vdW and RPBE are single points on those structures. optB88-vdW is close kin to rev-vdW-DF2, so their agreement shows little, and RPBE has no dispersion, so it binds large fragments too weakly. A star marks what is adsorbed. Each fragment is alone in its cell on a clean face, where a film that grows is crowded and rough. Energies are electronic, with no zero-point energy unless they say so. The slab is Mo72N36, with its lowest 72 atoms held, in a cell of 1.08 nm² by 25 Å, with a dipole correction. Its k-mesh is 2×2 shifted for structures and 3×3 shifted for energies, which are extrapolated from a Gaussian smearing of 0.2 eV. Each energy had a search for lower electronic states. rev-vdW-DF2's also tested for a magnet, and the other methods have spin only where it found one. Free molecules and solids were relaxed in rev-vdW-DF2 too, in cells and meshes of their own, and each method has one cutoff for them and the slab. Atoms count as bonded within 1.22 times the sum of their covalent radii plus 0.1 Å, and hollows of different stacking aren't told apart. Wavenumbers are with the slab held still, so by the reduced mass the stretch of a bond to one of its atoms is too low, by up to about half where that atom is much the lighter.", "search": "The learned potential PET-MAD relaxed 112 starts, which were made by docking it at random sites. It then tried 64 changes to the lowest. Another learned potential relaxed 144 more starts. DFT relaxed 5 of the proposed structures.", "known_errors": ["Against 9 binding energies of H, O and small molecules on Ru, Rh and Ir, derived from measurements, the mean absolute error was 0.33 eV (29% of the mean size) in rev-vdW-DF2, 0.49 (43%) in r²SCAN+rVV10, 0.33 (29%) in optB88-vdW and 0.29 (25%) in RPBE. In rev-vdW-DF2, all of them were too strong. RPBE's error is mostly that of NH₃ and two alkanes, which it binds too weakly or not at all. In rev-vdW-DF2, 7 differences between them of over 0.2 eV (0.61 on average) were 25% off, and 100% had the right sign. So rev-vdW-DF2 missed our pass mark (0.2 eV and 25%, with differences under 50% off and 85% right in sign). Trends between faces are barely tested. No measured case had a halogen, a precursor or a large ligand, or was on Mo or a compound.", "In all 26 whole reactions that were checked against tabulated enthalpies (of metal halides, carbonyls and RuO₄), all four methods put the way from the gaseous precursor to the film too far uphill, by a mean 1.6 to 1.9 eV a molecule (47% to 57% of the mean size). Their spread doesn't show this error, and how it's shared among the steps is unknown.", "A random 75 early fragments were searched again, about three times as hard and from another seed. In rev-vdW-DF2 that found a state over 0.1 eV lower (3% of a mean formation energy) in 6 of them, by at most 0.8 eV. The larger ones among them had had about 50 to 65 starts on PET-MAD, where later ones have 112."], "first_starts_that_became_something_else_on_PET-MAD": {"Mo(NH)* + I*": 3}, "formation_energy_eV": {"reaction": "Mo(solid) + HI(g) + NH3(g) → Mo(NH)I* + 1.5 H2(g)", "rev-vdW-DF2": -1.88, "r²SCAN+rVV10": -1.99, "optB88-vdW": -2.03, "RPBE": -0.91, "range": "1.12 eV, 66% of their mean size (0.15 eV without RPBE)", "signs": "agree"}, "in_rev-vdW-DF2": {"bonded": "Mo to 4 Mo; I to 1 Mo; N to 1 Mo", "bonds_to_the_slab_Å": {"Mo1–Mo(s)": [2.66, 2.66, 2.79, 2.89], "I2–Mo(s)": [2.87], "N3–Mo(s)": [2.04]}, "own_bonds_Å": {"Mo1–I2": 2.73, "Mo1–N3": 1.86, "N3–H4": 1.02}, "bader_charge_e": -0.59, "bader_charges_e": {"Mo1": 0.62, "I2": -0.43, "N3": -1.17, "H4": 0.38}, "work_function_eV": {"clean": 4.15, "with_it": 3.96}, "d_band_centre_of_the_bonded_atoms_when_clean_eV": -0.3, "largest_move_of_a_slab_atom_Å": 0.17, "wavenumbers_cm-1": "43 61 96 100 158 206 217 369 444 623 727 3404", "poses_and_their_eV_above_it_on_the_structures_mesh": [["Mo to 4 Mo; I to 1 Mo; N to 1 Mo", 0.0], ["Mo to 4 Mo; I to 1 Mo; N to 1 Mo", 0.18], ["Mo to 4 Mo and 1 N; I to 3 Mo; N to 2 Mo", 0.4], ["Mo to 3 Mo; I to 1 Mo; N to 1 Mo", 0.41], ["Mo to 3 Mo and 1 N; I to 1 Mo; N to 2 Mo", 0.59]], "structure_Å": "Mo1 0.00 0.00 1.59; I2 -1.81 -1.79 2.56; N3 1.31 1.31 1.77; H4 1.81 1.80 2.52; Mo(s) 1.48 1.48 -0.26; Mo(s) -1.56 -1.55 -0.29; Mo(s) 1.35 -1.43 -0.20; Mo(s) -1.42 1.37 -0.20"}, "doubts": ["Some of these results are doubtful; see the notes after them."], "notes_on_the_results": {"doubts": ["It had the program's warning on its electronic state: density in vacuum."]}, "run_times": ["a search for a fragment's poses with the learned potential PET-MAD (112 atoms): 710 s on 16 vCPUs (Intel Xeon).", "relaxations with a learned potential, and not DFT (112 atoms): 25 s on one shared H100.", "rev-vdW-DF2 relaxation of a slab, 6 runs (108 to 112 atoms): 56 to 1,072 s each on 16 vCPUs (AMD EPYC, Intel Xeon).", "rev-vdW-DF2 single point on a slab, with a search for lower electronic states, 3 runs (108 to 112 atoms): 35 to 607 s each on 16 vCPUs (AMD EPYC, Intel Xeon).", "r²SCAN+rVV10 single point on a slab, with a search for lower electronic states, 2 runs (108 to 112 atoms): 297 to 332 s each on 16 vCPUs (AMD EPYC, Intel Xeon).", "optB88-vdW single point on a slab, with a search for lower electronic states, 2 runs (108 to 112 atoms): 134 to 247 s each on 16 vCPUs (Intel Xeon).", "RPBE single point on a slab, with a search for lower electronic states, 2 runs (108 to 112 atoms): 55 to 180 s each on 16 vCPUs (AMD EPYC, Intel Xeon).", "rev-vdW-DF2 force constants of an adsorbate by finite differences in the DFT code (112 atoms): 1,720 s on 16 vCPUs (Intel Xeon)."]}